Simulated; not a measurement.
{"formula": "Pb2InGaS5", "space_group": "Cmc2_1", "property": "orbital make-up of the electronic states", "method": {"name": "r²SCAN, with Löwdin's projections of the states", "program": "our DFT code", "known_error": "In our tests on 61 crystals, our DFT code and VASP agreed within 0.05 eV on a centre and 1 point on a share nine times in ten, but another choice of orbitals often changes a share by 10 to 60% of itself, and typically moves a centre by 0.1 eV, or by 0.3 for an early metal's d and 0.7 for a metal's p."}, "notes": ["Our DFT code projects the states on free atoms' orbitals, made orthogonal by Löwdin's method, and our own script averages over energy, so counts and shares are approximate.", "A shell's centre is the mean energy of the middle 80% of its filled states, over all its element's atoms, and its marks are the means around their 10% and 90% points. Its count includes its share of the bonds, so a formally empty shell has one too.", "Energies are from the valence-band top, and states are counted down to −17 eV. A shell may have gaps between its marks, so its centre is a mean and needn't be a level. Weight in a distant band can pull a mark far out, and the centre too.", "The shares of the highest filled and the lowest empty state are means over any states that are degenerate with them. Those within 0.3 eV can differ, since a flatter band nearby can outweigh that state.", "The rest of the states lies in shells that aren't named, such as most elements' outer s, or in no orbital, as between the atoms.", "These states are calculated without spin–orbit coupling, which would split In 5p and Pb 6p.", "The remaining notes are on the crystal's structure and ground state.", "Without spin–orbit coupling, the gap in r²SCAN of a compound of Pb, Bi or Po can be far wider than the real one, as it is in PbTe and Bi₂Te₃.", "With spin–orbit coupling a gap in r²SCAN is usually too narrow, so it needn't be nearer the real one than the gap without."], "values": {"filled_shells": {"Pb 6s": {"electrons_per_atom": 1.9, "centre_eV": -6.93, "lower_mark_eV": -9.0, "upper_mark_eV": -1.5}, "Pb 6p": {"electrons_per_atom": 1.5, "centre_eV": null, "lower_mark_eV": null, "upper_mark_eV": -1.2}, "In 5s": {"electrons_per_atom": 0.9, "centre_eV": -6.05, "lower_mark_eV": -12.8, "upper_mark_eV": -3.8}, "In 5p": {"electrons_per_atom": 1.5, "centre_eV": null, "lower_mark_eV": null, "upper_mark_eV": -1.9}, "Ga 4s": {"electrons_per_atom": 1.0, "centre_eV": -7.61, "lower_mark_eV": -13.6, "upper_mark_eV": -4.7}, "Ga 4p": {"electrons_per_atom": 1.7, "centre_eV": null, "lower_mark_eV": null, "upper_mark_eV": -2.1}, "S 3p": {"electrons_per_atom": 4.7, "centre_eV": -2.35, "lower_mark_eV": -5.4, "upper_mark_eV": -0.8}}, "shares_within_0.3_eV_of_the_valence_band_top_percent": {"S 3p": 75, "Pb 6s": 17, "Pb 6p": 4, "Ga 4p": 1, "In 5p": 1, "the rest": 2}, "shares_within_0.3_eV_of_the_conduction_band_bottom_percent": {"Pb 6p": 43, "In 5s": 22, "S 3p": 19, "Ga 4p": 2, "Ga 4s": 2, "In 5p": 1, "Pb 6s": 1, "the rest": 10}, "shares_of_the_highest_filled_state_percent": {"S 3p": 72, "Pb 6s": 20, "Pb 6p": 3, "Ga 4p": 1, "the rest": 3}, "shares_of_the_lowest_empty_state_percent": {"Pb 6p": 33, "In 5s": 20, "S 3p": 15, "Ga 4s": 10, "Ga 4p": 6, "Pb 6s": 1, "the rest": 15}}, "structure": {"cell": {"a": 3.832, "b": 17.528, "c": 12.62}, "sites": [["Pb", "4a", 0, 0.1261, 0], ["Pb", "4a", 0, 0.1256, 0.3485], ["In", "4a", 0, 0.2038, 0.6414], ["Ga", "4a", 0, 0.4456, 0.2393], ["S", "4a", 0, 0.0434, 0.6348], ["S", "4a", 0, 0.2904, 1], ["S", "4a", 0, 0.3177, 0.2836], ["S", "4a", 0, 0.3509, 0.6575], ["S", "4a", 0, 0.4895, 0.891]], "relaxed_in": "r²SCAN", "starting_structure": "a calculated one from the Alexandria database"}, "ground_state": {"method": "r²SCAN", "program": "our DFT code", "energy_above_hull_meV_per_atom": 3, "magnetic_order": "none"}, "notes_on_the_results": {"notes": ["Part of Pb 6p lies far down, among the s bands, which pull its lower mark down to −12.3 eV, and can pull its centre too, which comes out at −3.81 eV, so neither is given as a value.", "Part of In 5p lies far down, among the s bands, which pull its lower mark down to −13.0 eV, and can pull its centre too, which comes out at −6.37 eV, so neither is given as a value.", "Part of Ga 4p lies far down, among the s bands, which pull its lower mark down to −12.8 eV, and can pull its centre too, which comes out at −6.46 eV, so neither is given as a value."]}, "run_times": {"this_property": ["Our DFT code, r²SCAN single point with density of states (18 atoms, 147 k-points, 1,125-point k-mesh for the density of states): 2.8 min on 16 vCPUs (Intel Xeon)."]}}